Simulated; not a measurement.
{"material": "amorphous MgSrO₂ on GaN", "family": "amorphous insulators on GaN and silicon carbide", "design": {"channel": "GaN", "host": "Sr", "guest": "Mg", "share": 0.5, "nitrogen": 0}, "what": "band alignment of amorphous MgSrO₂ on GaN(0001)", "method": "The line-up is the mean of 10 stacks in r²SCAN, and the insulator's edges are the median of 6 vibrating cells in dielectric-dependent PBE0. All were quenched with the learned potential PET-MAD. The channel's edges are HSE06's, with spin–orbit coupling. The code is our DFT code, but for the channel's lattice and spin–orbit shift and the permittivity, which are VASP's. The interfaces are abrupt, with no interlayer. A stack has a gap if r²SCAN gives it over 0.3 eV at its one k-point. The others are averaged in, and the barriers are unsound if they are the majority. The optical permittivity is from r²SCAN in VASP.", "check_against_measurements": {"summary": "Barriers for holes were compared with 18 photoemission values from three groups, mostly of simple oxides on GaN. A change of insulator within one group's values was 0.63 eV off, against 1.03 eV for predicting no change, but among the metal oxides alone it was hardly better than predicting no change. Barriers for electrons failed the same check (1.6 eV off, no better than no change), and oxynitrides, the interface's own dipole and the other properties are unchecked.", "properties": {"barrier for holes": {"bar": "missed, with an error in a change of 0.63 eV, where 0.5 was allowed and predicting no change gives 1.03", "least_change_taken_as_resolved": "0.65 eV"}}, "failed": {"barrier for electrons": "an error in a change of 1.63 eV, against a bar of 0.50 and 1.60 for predicting no change"}}, "known_limit": "Against 12 measured cases on GaN and SiC, ten of this method's conduction edges were within about 0.8 eV, as often high as low. MgO's was about 3 eV too low, and that of an oxide of Al and Ti 1.5 eV too high. So a change in the barrier for electrons between insulators was no better than predicting none.", "caveats": ["By our own rule, a cell is partly crystallised if its cations' strongest Bragg peak is over half a perfect crystal's. Glassy ones have 0.15 to 0.4 of it, and some lie between.", "The hybrid's gaps of these glasses can miss those of real films by about 2 eV either way. Silica's is 9.9 eV against a measured 8.9 (Afanas'ev and Stesmans, 2000), and MgO's barriers on GaN are 2.3 eV for holes and 0.1 for electrons, against a measured 1.2 and 2.8 (Supardan and colleagues, 2019)."], "against_photoemission": "This very pair wasn't compared. In the check's MgO on GaN, the insulator's conduction edge over the channel's valence edge is 2.91 eV below one group's measured value, and the barrier for holes is 1.12 eV above one group's measured value. This design may miss by another amount.", "percent_of_stacks_with_a_gap": 100.0, "channel_gap_ev": 3.154, "values": {"electron_barrier_ev": 1.052, "hole_barrier_ev": 0.714, "insulator_gap_ev": 4.921, "density_g_cm3": 3.736, "optical_permittivity": 3.114}, "standard_errors_of_sampling": {"electron_barrier_ev": 0.206, "hole_barrier_ev": 0.194, "insulator_gap_ev": 0.093, "density_g_cm3": 0.022, "optical_permittivity": 0.011}, "partly_crystallised_but_counted_with_the_rest": {"stacks": "0 of 10", "cells_of_the_glass": "0 of 6"}, "definitions": "The barrier for holes is the channel's valence edge less the insulator's, and that for electrons is the insulator's conduction edge less the channel's. By our own rule, the glass's valence edge passes over one filled level for every 20 anions, which in oxides usually puts it 0.2 to 0.7 eV under the highest, and with nitrogen can put it further. Its conduction edge passes over up to as many empty levels that are spread over fewer than ten atoms.", "run_times": ["r²SCAN and HSE06 on the channel's crystal in our DFT code (4 atoms): 11 s on 16 vCPUs (Intel Xeon).", "melt, quench and vibrations of the glass with PET-MAD, 6 runs (116 atoms): 2,060 to 2,735 s each on 4 vCPUs (AMD EPYC).", "r²SCAN relaxation of the glass in our DFT code, 6 runs (116 atoms): 131 to 851 s each on 16 vCPUs (AMD EPYC).", "levels of the glass in our DFT code, once with HSE06 and twice with dielectric-dependent PBE0, 6 runs (116 atoms): 345 to 571 s each on 16 vCPUs (AMD EPYC, Intel Xeon).", "melt and quench of the insulator on the channel with PET-MAD, 10 runs (297 atoms): 733 to 1,614 s each on 16 vCPUs (AMD EPYC, Intel Xeon).", "r²SCAN relaxation of the stack in our DFT code, 10 runs (387 atoms): 489 to 1,126 s each on 16 vCPUs (AMD EPYC, Intel Xeon)."]}